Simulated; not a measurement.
{"formula": "GaN", "space_group": "F-43m", "property": "self-trapping of a carrier as a small polaron", "of": {"carrier": "electron"}, "method": {"name": "r²SCAN supercell at one k-point, searched from several distortions in PBEsol, with the carrier's self-interaction avoided by taking its energy from an orbital of the distorted, neutral cell and its forces from a run with a twentieth of it", "program": "VASP 6.6.1, with our DFT code for the permittivities", "known_error": "In 34 cases in oxides and halides, of which only three were free holes, it agreed with measurement on whether a carrier traps itself."}, "notes": ["A starting distortion around a single atom was calculated for Ga, and for no other element.", "The remaining notes are on the crystal's structure and ground state.", "The gap in r²SCAN is typically 20 to 30% too narrow, by our tests."], "structure": {"cell": {"a": 4.498}, "sites": [["Ga", "4a", 0, 0, 0], ["N", "4c", 0.25, 0.25, 0.25]], "relaxed_in": "r²SCAN", "starting_structure": "a calculated one from the Open Quantum Materials Database"}, "values": {"trapping_energy_eV": 0.0}, "ground_state": {"method": "r²SCAN", "program": "our DFT code", "energy_above_hull_meV_per_atom": 7, "magnetic_order": "none"}, "repeats": [{"of": "the study of self-trapping", "report": ["Self-trapping wasn't repeated, since no localised state was found."]}], "notes_on_the_results": {"notes": ["The supercell has 54 atoms, and its images lie 9.5 Å apart. In that cell, at one mean-value k-point, away from Γ, VASP relaxed two starting distortions with PBEsol, in which none bound the electron, and then the likeliest of them with r²SCAN. In r²SCAN, at that k-point, the undistorted cell's lowest empty orbital is 62% on N and 38% on Ga, counting only what lies within spheres about the atoms, which would miss much of it if it is s-like.", "No self-trapped electron was found. From the likeliest starting structure it spread too far to count as localised in both functionals, even when the forces that it exerts on the atoms were artificially increased. So the trapping energy is given as 0. A large polaron, wider than the cell, isn't ruled out.", "The remaining notes are on the crystal's structure and ground state.", "The crystal lies 7 meV per atom above another structure of this formula, one from the Materials Project in space group P6_3mc."]}, "run_times": {"this_property": ["Our DFT code, r²SCAN single point (2 atoms, 7×7×7 k-mesh): 3 s on 4 vCPUs (Intel Xeon 6975P-C).", "Our DFT code, r²SCAN DFPT Γ-point phonons, permittivity and Born charges with their ground state (2 atoms, 9×9×9 k-mesh, 9×9×9 k-mesh for the density and further k-points of its own for the field's response): 14 s on 4 vCPUs (Intel Xeon Platinum 8124M)."]}}